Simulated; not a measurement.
{"material": "amorphous Hf₀.₇Mg₀.₃O₁.₇ on 4H-SiC", "family": "amorphous insulators on GaN and silicon carbide", "design": {"channel": "4H-SiC", "host": "Hf", "guest": "Mg", "share": 0.3, "nitrogen": 0}, "what": "one cell of amorphous Hf₀.₇Mg₀.₃O₁.₇", "formula": "Hf28Mg12O68", "method": "Quenched from the melt with the learned potential PET-MAD, which also gave the vibrations, and relaxed with its cell in r²SCAN (our DFT code). The gap with vibrations is from one snapshot, so its difference from the gap at rest is noisy. A gap is at Γ. It passes over one filled level for every 20 anions, and up to as many empty ones that are spread over fewer than ten atoms. The optical permittivity is from r²SCAN in VASP.", "check_against_measurements": {"summary": "Barriers for holes were compared with 18 photoemission values from three groups, mostly of simple oxides on GaN. A change of insulator within one group's values was 0.63 eV off, against 1.03 eV for predicting no change, but among the metal oxides alone it was hardly better than predicting no change. Barriers for electrons failed the same check (1.6 eV off, no better than no change), and oxynitrides, the interface's own dipole and the other properties are unchecked.", "properties": {"barrier for holes": {"bar": "missed, with an error in a change of 0.63 eV, where 0.5 was allowed and predicting no change gives 1.03", "least_change_taken_as_resolved": "0.65 eV"}}, "failed": {"barrier for electrons": "an error in a change of 1.63 eV, against a bar of 0.50 and 1.60 for predicting no change"}}, "known_limit": "Against 12 measured cases on GaN and SiC, ten of this method's conduction edges were within about 0.8 eV, as often high as low. MgO's was about 3 eV too low, and that of an oxide of Al and Ti 1.5 eV too high. So a change in the barrier for electrons between insulators was no better than predicting none.", "caveats": ["By our own rule, a cell is partly crystallised if its cations' strongest Bragg peak is over half a perfect crystal's. Glassy ones have 0.15 to 0.4 of it, and some lie between.", "The hybrid's gaps of these glasses can miss those of real films by about 2 eV either way. Silica's is 9.9 eV against a measured 8.9 (Afanas'ev and Stesmans, 2000), and MgO's barriers on GaN are 2.3 eV for holes and 0.1 for electrons, against a measured 1.2 and 2.8 (Supardan and colleagues, 2019)."], "quench_ps": 14.4, "partly_crystallised": false, "density_g_cm3": 7.977, "optical_permittivity_zz": 3.869, "gap_ev": {"r2scan": 4.699, "hse06": 5.735, "dielectric_dependent_pbe0": 6.559, "dielectric_dependent_pbe0_with_vibrations": 6.189}, "cations": {"Hf": {"anions_around": 6.357, "median_bond_angstrom": 2.103}, "Mg": {"anions_around": 4.917, "median_bond_angstrom": 2.022}}, "largest_force_left_ev_angstrom": 0.057, "structure_from_learned_potential": {"lattice_angstrom": [[10.981, 0.0, 0.0], [0.0, 10.981, 0.0], [0.0, 0.0, 10.981]], "sites_fractional": [["Hf", 0.5598, 0.217, 0.5631], ["O", 0.9169, 0.7431, 0.7838], ["O", 0.5487, 0.0713, 0.7032], ["Hf", 0.0639, 0.7529, 0.664], ["Mg", 0.9062, 0.6003, 0.9054], ["O", 0.9831, 0.1475, 0.3764], ["O", 0.3706, 0.9575, 0.9291], ["Mg", 0.38, 0.3668, 0.4375], ["O", 0.5042, 0.3057, 0.1949], ["O", 0.675, 0.7514, 0.3586], ["O", 0.742, 0.6101, 0.5323], ["O", 0.0154, 0.5672, 0.6358], ["O", 0.2899, 0.091, 0.6542], ["O", 0.6844, 0.8805, 0.1432], ["Mg", 0.8428, 0.2654, 0.3946], ["Hf", 0.582, 0.1327, 0.8972], ["Mg", 0.9963, 0.6818, 0.3566], ["O", 0.7967, 0.4718, 0.0334], ["Hf", 0.4183, 0.6019, 0.1351], ["Hf", 0.2873, 0.6426, 0.4222], ["O", 0.5175, 0.4889, 0.0097], ["Hf", 0.5293, 0.8851, 0.7297], ["Hf", 0.7769, 0.3499, 0.885], ["Mg", 0.02, 0.7958, 0.0901], ["O", 0.4735, 0.6656, 0.4674], ["O", 0.1773, 0.6553, 0.8072], ["O", 0.559, 0.0059, 0.321], ["Hf", 0.7103, 0.7053, 0.1542], ["O", 0.1797, 0.8864, 0.0539], ["O", 0.0339, 0.6218, 0.0441], ["O", 0.2817, 0.4638, 0.0906], ["O", 0.0236, 0.4529, 0.8791], ["Hf", 0.6052, 0.5566, 0.4117], ["Hf", 0.2424, 0.8691, 0.2369], ["O", 0.9193, 0.2513, 0.9478], ["Mg", 0.1121, 0.4234, 0.5131], ["O", 0.5522, 0.0836, 0.081], ["O", 0.6003, 0.9338, 0.8995], ["O", 0.788, 0.3784, 0.262], ["Hf", 0.8597, 0.4911, 0.6188], ["Hf", 0.6066, 0.6046, 0.8779], ["O", 0.874, 0.3279, 0.7167], ["Hf", 0.3095, 0.2482, 0.745], ["Hf", 0.7666, 0.8095, 0.5274], ["Hf", 0.0375, 0.2873, 0.7972], ["Mg", 0.1286, 0.0367, 0.7108], ["O", 0.1838, 0.0317, 0.3352], ["Hf", 0.3235, 0.5784, 0.7046], ["O", 0.1195, 0.5586, 0.3828], ["O", 0.9496, 0.7714, 0.5062], ["Mg", 0.6471, 0.3914, 0.1381], ["Hf", 0.5117, 0.9042, 0.0691], ["Hf", 0.4549, 0.1449, 0.2406], ["O", 0.9771, 0.1226, 0.7155], ["Hf", 0.802, 0.1208, 0.6923], ["O", 0.5786, 0.3891, 0.4704], ["O", 0.4945, 0.5622, 0.7501], ["O", 0.3091, 0.6727, 0.9968], ["O", 0.4048, 0.2073, 0.91], ["O", 0.781, 0.0636, 0.8782], ["O", 0.924, 0.3985, 0.4827], ["O", 0.6047, 0.5645, 0.2232], ["O", 0.6538, 0.2751, 0.9918], ["O", 0.0794, 0.1047, 0.1009], ["O", 0.2488, 0.6883, 0.2386], ["O", 0.7742, 0.7061, 0.9786], ["O", 0.2896, 0.2055, 0.1489], ["O", 0.1684, 0.1642, 0.868], ["O", 0.2798, 0.4367, 0.8265], ["O", 0.1251, 0.8827, 0.7911], ["Hf", 0.1756, 0.5343, 0.9545], ["O", 0.0562, 0.3642, 0.1907], ["O", 0.821, 0.9426, 0.4099], ["Mg", 0.4084, 0.3415, 0.0384], ["Mg", 0.7283, 0.9997, 0.2674], ["O", 0.7396, 0.1795, 0.5258], ["O", 0.585, 0.8719, 0.5536], ["O", 0.9146, 0.9069, 0.0004], ["O", 0.2972, 0.4931, 0.5442], ["O", 0.7938, 0.9331, 0.6732], ["O", 0.4539, 0.7843, 0.2138], ["O", 0.4374, 0.3155, 0.6462], ["O", 0.7585, 0.5179, 0.8022], ["O", 0.2243, 0.7067, 0.5839], ["O", 0.1523, 0.3111, 0.6603], ["O", 0.822, 0.1153, 0.1823], ["Hf", 0.9045, 0.0888, 0.0346], ["Hf", 0.0054, 0.9652, 0.4082], ["O", 0.2107, 0.3165, 0.3763], ["O", 0.327, 0.8564, 0.4119], ["O", 0.8715, 0.6418, 0.2327], ["O", 0.4384, 0.1822, 0.4276], ["Hf", 0.5118, 0.8421, 0.3855], ["O", 0.38, 0.5112, 0.3114], ["Hf", 0.1215, 0.203, 0.2657], ["Hf", 0.9099, 0.469, 0.1728], ["Mg", 0.2685, 0.012, 0.4979], ["Hf", 0.2596, 0.8139, 0.8891], ["O", 0.0503, 0.8398, 0.2737], ["O", 0.3607, 0.9907, 0.1616], ["O", 0.3845, 0.7806, 0.7531], ["O", 0.6546, 0.756, 0.769], ["Hf", 0.7959, 0.86, 0.861], ["O", 0.6692, 0.2469, 0.7637], ["O", 0.1025, 0.9424, 0.5568], ["Mg", 0.2044, 0.4581, 0.2533], ["Hf", 0.2483, 0.0813, 0.0179], ["O", 0.5496, 0.7148, 0.0259]]}, "structure_after_r2scan": {"lattice_angstrom": [[11.234, 0.115, -0.112], [0.115, 11.129, 0.063], [-0.112, 0.063, 10.621]], "sites_fractional": [["Hf", 0.5829, 0.2431, 0.5679], ["O", 0.915, 0.7424, 0.7873], ["O", 0.5453, 0.0797, 0.7052], ["Hf", 0.0587, 0.7478, 0.6655], ["Mg", 0.906, 0.5964, 0.9177], ["O", 0.9863, 0.1387, 0.3857], ["O", 0.3692, 0.9569, 0.9266], ["Mg", 0.3684, 0.3616, 0.4468], ["O", 0.4847, 0.3123, 0.1593], ["O", 0.6652, 0.7503, 0.3629], ["O", 0.7457, 0.6241, 0.5398], ["O", 0.0026, 0.5606, 0.624], ["O", 0.2825, 0.0799, 0.6505], ["O", 0.6844, 0.879, 0.1461], ["Mg", 0.8383, 0.2402, 0.3847], ["Hf", 0.5859, 0.1385, 0.8944], ["Mg", 0.9991, 0.6781, 0.3543], ["O", 0.8163, 0.4653, 0.044], ["Hf", 0.4204, 0.6034, 0.1377], ["Hf", 0.2883, 0.6389, 0.4204], ["O", 0.5237, 0.4997, 0.0035], ["Hf", 0.5226, 0.8964, 0.7329], ["Hf", 0.7844, 0.3545, 0.8881], ["Mg", 0.0298, 0.8039, 0.0833], ["O", 0.4704, 0.6668, 0.4767], ["O", 0.1788, 0.6544, 0.8027], ["O", 0.5474, 0.003, 0.3162], ["Hf", 0.7084, 0.7046, 0.16], ["O", 0.1836, 0.8895, 0.0521], ["O", 0.0443, 0.6384, 0.036], ["O", 0.2826, 0.468, 0.0916], ["O", 0.0312, 0.4497, 0.8831], ["Hf", 0.6062, 0.5679, 0.4248], ["Hf", 0.2481, 0.8688, 0.2375], ["O", 0.9215, 0.2449, 0.9445], ["Mg", 0.1115, 0.4315, 0.5141], ["O", 0.5549, 0.0871, 0.0828], ["O", 0.5994, 0.94, 0.9024], ["O", 0.7607, 0.3538, 0.2621], ["Hf", 0.8521, 0.4826, 0.5987], ["Hf", 0.6106, 0.6127, 0.8724], ["O", 0.8797, 0.3322, 0.7107], ["Hf", 0.3102, 0.2375, 0.7334], ["Hf", 0.7669, 0.8124, 0.5311], ["Hf", 0.0404, 0.2884, 0.7986], ["Mg", 0.124, 0.0326, 0.7155], ["O", 0.1793, 0.0204, 0.3384], ["Hf", 0.3274, 0.579, 0.7084], ["O", 0.1237, 0.5552, 0.3732], ["O", 0.9461, 0.772, 0.5023], ["Mg", 0.6335, 0.3918, 0.1326], ["Hf", 0.5125, 0.909, 0.0738], ["Hf", 0.4519, 0.1586, 0.2288], ["O", 0.9804, 0.1247, 0.7177], ["Hf", 0.81, 0.1176, 0.6946], ["O", 0.6386, 0.4098, 0.5154], ["O", 0.4983, 0.5659, 0.7431], ["O", 0.3162, 0.6715, 0.9907], ["O", 0.416, 0.2149, 0.8951], ["O", 0.7786, 0.0627, 0.8815], ["O", 0.9161, 0.4058, 0.444], ["O", 0.6037, 0.5648, 0.2301], ["O", 0.6615, 0.2796, 0.9871], ["O", 0.0731, 0.0987, 0.1035], ["O", 0.2567, 0.6891, 0.2356], ["O", 0.7739, 0.7034, 0.9824], ["O", 0.2752, 0.1986, 0.1571], ["O", 0.1747, 0.1653, 0.8669], ["O", 0.2934, 0.4386, 0.8329], ["O", 0.1224, 0.8776, 0.795], ["Hf", 0.1722, 0.5403, 0.9558], ["O", 0.045, 0.3543, 0.2003], ["O", 0.8175, 0.9379, 0.4036], ["Mg", 0.4044, 0.3677, 0.9938], ["Mg", 0.7151, 0.0044, 0.2672], ["O", 0.7451, 0.1661, 0.5211], ["O", 0.5881, 0.8799, 0.5573], ["O", 0.9121, 0.9092, 0.006], ["O", 0.2927, 0.4934, 0.5495], ["O", 0.8006, 0.9346, 0.6761], ["O", 0.449, 0.7862, 0.214], ["O", 0.4265, 0.3099, 0.625], ["O", 0.758, 0.5194, 0.803], ["O", 0.2134, 0.7051, 0.5774], ["O", 0.1534, 0.3132, 0.6598], ["O", 0.823, 0.1135, 0.1945], ["Hf", 0.8997, 0.088, 0.0399], ["Hf", 0.9982, 0.9554, 0.4038], ["O", 0.2105, 0.3104, 0.3828], ["O", 0.3283, 0.8501, 0.4179], ["O", 0.862, 0.6292, 0.2477], ["O", 0.4819, 0.2205, 0.4075], ["Hf", 0.508, 0.8451, 0.3908], ["O", 0.3851, 0.5056, 0.3199], ["Hf", 0.1201, 0.1965, 0.2746], ["Hf", 0.8933, 0.4496, 0.2168], ["Mg", 0.2514, 0.9811, 0.5078], ["Hf", 0.2653, 0.8139, 0.8849], ["O", 0.0553, 0.8328, 0.2716], ["O", 0.3601, 0.9941, 0.163], ["O", 0.3845, 0.7855, 0.7454], ["O", 0.6514, 0.766, 0.7686], ["Hf", 0.7949, 0.8581, 0.8647], ["O", 0.6782, 0.2488, 0.7541], ["O", 0.0908, 0.9333, 0.5618], ["Mg", 0.2023, 0.4456, 0.2506], ["Hf", 0.2383, 0.0751, 0.0241], ["O", 0.552, 0.7199, 0.0278]]}, "run_times": ["r²SCAN and HSE06 on the channel's crystal in our DFT code (8 atoms): 8 s on 16 vCPUs (Intel Xeon).", "melt, quench and vibrations of the glass with PET-MAD, 6 runs (108 atoms): 838 to 2,374 s each on 4 vCPUs (AMD EPYC, Intel Xeon).", "r²SCAN relaxation of the glass in our DFT code, 6 runs (108 atoms): 96 to 877 s each on 16 vCPUs (AMD EPYC).", "levels of the glass in our DFT code, once with HSE06 and twice with dielectric-dependent PBE0, 6 runs (108 atoms): 447 to 866 s each on 16 vCPUs (AMD EPYC).", "melt and quench of the insulator on the channel with PET-MAD, 10 runs (280 atoms): 1,397 to 1,761 s each on 16 vCPUs (AMD EPYC).", "r²SCAN relaxation of the stack in our DFT code, 10 runs (376 atoms): 265 to 769 s each on 16 vCPUs (AMD EPYC, Intel Xeon)."]}